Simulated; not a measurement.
{"formula": "FeF2", "space_group": "P4_2/mnm", "property": "the elastic constants, and the bulk, shear and Young's moduli, in a hybrid", "method": {"name": "small strains in a hybrid, starting from the crystal as relaxed in B3LYP", "program": "dft", "run_in": "B3LYP", "as_run": ["The DFT code strained the relaxed crystal in B3LYP. Its stresses aren't corrected for its coarse k-mesh, since r²SCAN may not hold this insulator's state."], "in_general": "The crystal is strained slightly along each independent direction, in the hybrid that relaxed it and its own magnetic order. Each cell's atoms are relaxed on a coarse k-mesh, and r²SCAN's change of stress on a fine one corrects for that, except in a magnetic or correlated insulator, or where a strain nearly closes r²SCAN's gap. The moduli are Hill's means at 0 K. The DFT code relaxes the crystal and each strained cell's atoms, and gives the stresses. Our own scripts combine them and fit the constants."}, "caution": "Some of these results are doubtful; see the notes after them.", "structure": {"cell": {"a": 4.75, "c": 3.335}, "sites": [["Fe", "2a", 0, 0, 0], ["F", "4f", 0.2983, 0.2983, 0]], "relaxed_in": "B3LYP", "starting_structure": "a measured one from the Crystallography Open Database"}, "values": {"bulk_modulus_in_GPa": 100, "shear_modulus_in_GPa": 35, "Young's_modulus_in_GPa": 94}, "notes_on_the_results": {"notes": ["The DFT code strained the relaxed crystal in B3LYP. Its stresses aren't corrected for its coarse k-mesh, since r²SCAN may not hold this insulator's state.", "Elastic constants in GPa (atoms relaxed under strains of about 1%, x along a and y in the plane of a and b): C₁₁ = 121, C₁₂ = 89.8, C₁₃ = 81.2, C₃₃ = 163, C₄₄ = 34.9, C₆₆ = 76.0.", "A polycrystal, by Hill's mean: bulk modulus 100 GPa, shear modulus 35.0 GPa, Young's modulus 94.1 GPa, Poisson's ratio 0.34."]}, "run_times": {"this_calculation": ["B3LYP relaxation in a fixed cell for the elastic constants, 5 runs (6 atoms, 64 k-points, spin-polarised): from 36 s (3 steps) to 1.8 min (4 steps) on 16 vCPUs (AMD EPYC), summing to 6.2 min."]}}